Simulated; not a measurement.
{"formula": "TiPd", "space_group": "Pmma", "property": "relaxed structure and ground state", "method": {"name": "r²SCAN", "program": "dft", "in_general": "The crystal is relaxed with density functional theory in a plane-wave PAW code, using r²SCAN, a meta-GGA functional, with spin. DFT starts from a learned potential's guess (PET-MAD or PET-OMat) where that lies near the starting structure, and from the starting structure too where the guess goes far. A few collinear magnetic orders are tried wherever a moment survives, and the relaxation keeps the starting symmetry unless such an order lowers it. All this is at 0 K, for perfectly ordered crystals, without zero-point energy, spin–orbit coupling, a Hubbard U or long-range dispersion forces."}, "values": {"volume_Å3_per_atom": 15.53, "density_g_per_cm3": 8.25, "formation_energy_eV_per_atom": -0.549, "cohesive_energy_eV_per_atom": 4.94, "band_gap_eV": 0.0, "magnetic_order": "antiferromagnetic", "net_spin_moment_μB_per_formula_unit": 0.0, "largest_atomic_spin_moment_μB": 0.7}, "structure": {"cell": {"a": 4.504, "b": 2.84, "c": 4.856}, "sites": [["Ti", "2e", 0.25, 0, 0.1931], ["Pd", "2f", 0.25, 0.5, 0.6824]], "relaxed_in": "r²SCAN", "starting_structure": "a calculated one from the Materials Project", "before_relaxation": {"space_group": "Pmma", "cell": {"a": 4.57, "b": 2.775, "c": 4.876}, "sites": [["Ti", "2e", 0.25, 0, 0.2025], ["Pd", "2f", 0.25, 0.5, 0.6866]]}}, "notes_on_the_results": {"notes": ["Relaxed TiPd: space group Pmma, 4 atoms in the primitive cell, 15.53 Å³ per atom, 8.25 g/cm³", "Neighbours: Ti has 8 Pd (4 at 2.73, 2 at 2.77 and 2 at 2.86 Å) and 4 Ti (2 at 2.84 and 2 at 2.93 Å) [anticuboctahedron]. Pd has 8 Ti (4 at 2.73, 2 at 2.77 and 2 at 2.86 Å) and 4 Pd (2 at 2.84 and 2 at 2.86 Å) [anticuboctahedron].", "Formation energy: −0.549 eV per atom, from ω-Ti (space group P6/mmm, lower in r²SCAN than its usual form) and fcc Pd (space group Fm-3m, ferromagnetic in r²SCAN, unlike the real metal; the moments lower it by about 10 meV per atom).", "Magnetism: undecided, since the lowest states are too close to rank with confidence. One has a net moment of 1.0 μB per formula unit, and the results here are for another, which is antiferromagnetic, with no net moment. Spins are parallel out to 2.93 Å, and opposed in all of the Ti–Ti pairs at 3.74 Å and in none at 4.08 Å. The spins form (001) layers 1.9 to 3.0 Å apart, two up and two down. The moments within atomic spheres, whose radii are about 0.4 of each atom's shortest bond and so grow with it, are Ti ±0.70 μB.", "This is the lowest state found from 14 collinear starts. On the structure relaxed from parallel spins, rougher runs with fewer k-points give the states these energies in meV per Ti, by the share of Ti–Ti pairs that are opposed: this order (none at 2.84 Å, none at 2.93 Å, all at 3.73 Å and all at 4.86 Å), −1.5; parallel, 0; half at 2.84 Å, none at 2.93 Å, none at 3.73 Å and none at 4.86 Å, +3.2; none at 2.84 Å, half at 2.93 Å, half at 3.73 Å and all at 4.86 Å (0.5 μB on Ti), +27; all at 2.84 Å, none at 2.93 Å, all at 3.73 Å and all at 4.86 Å (0.5 μB on Ti), +38. With each relaxed and with the full k-points, this state lies 1.5 meV per Ti below parallel spins. The list leaves out further states, from +31 up.", "Band gap (r²SCAN): none, so it is a metal. The density of states at the Fermi level, averaged over about 0.1 eV, is 0.91 per eV per atom."]}, "run_times": {"this_calculation": ["r²SCAN single point, 13 runs: from 6 s (4 atoms, 480 k-points, light settings) to 56 s (16 atoms, 128 k-points, spin-polarised, light settings) on 4 vCPUs, summing to 3.0 min.", "r²SCAN single point, 5 runs (spin-polarised): from 5 s (8 atoms, 240 k-points, light settings) to 39 s (16 atoms, 880 k-points) on 16 vCPUs, summing to 76 s.", "r²SCAN single point, 2 runs (8 atoms, spin-polarised): 3 s (240 k-points, light settings) and 4 s (1,760 k-points) on one H100 GPU.", "r²SCAN relaxation, 6 runs: from 10 s (4 atoms, 600 k-points, spin-polarised, 9 steps) to 25 s (4 atoms, 3,366 k-points, spin-polarised, 5 steps) on 16 vCPUs, summing to 1.8 min.", "r²SCAN relaxation, 3 runs (7 steps): from 10 s (4 atoms, 600 k-points) to 43 s (8 atoms, 300 k-points, spin-polarised) on 4 vCPUs, summing to 84 s.", "r²SCAN relaxation (4 atoms, 3,520 k-points, spin-polarised, 6 steps): 6 s on one H100 GPU.", "r²SCAN single point (8 atoms, 256 k-points, spin-polarised, light settings): 31 s on 4 vCPUs (AMD EPYC 9R45).", "r²SCAN single point with band energies (8 atoms, 1,760 k-points, bands at 318 k-points, spin-polarised): 19 s on 16 vCPUs (AMD EPYC).", "Together these used 73 vCPU-minutes and 12 s of an H100."]}}